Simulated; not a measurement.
{"formula": "MgZrRhIn", "space_group": "F-43m", "property": "effective masses", "method": {"name": "r²SCAN without spin–orbit coupling or phonons, as the bare bands' conductivity masses, averaged over each edge's carriers at 300 K", "program": "The DFT code and BoltzTraP2 26.3.1", "known_error": "We have no test on the edges of a gap that may lie between d levels, whose masses depend strongly on the functional."}, "notes": ["The distance to the next band is the least at one k-point, among the states within 0.1 eV of the edge.", "Spin–orbit coupling splits a degenerate valence top, and in our tests on nine cubic crystals made the holes' density-of-states mass 1.8 times lighter.", "The remaining notes are on the crystal's structure and ground state.", "In an intermetallic compound, boride, carbide or silicide of a transition metal, the gap in r²SCAN can be too wide as well as too narrow."], "values": {"electron_mass_mₑ": 0.78, "electron_density_of_states_mass_mₑ": 1.8, "effective_density_of_conduction_states_at_300_K_per_cm3": 6.2e+19, "conduction_bottom_at": "X", "distance_to_the_next_conduction_band_eV": 1.21, "hole_mass_mₑ": 0.97, "hole_density_of_states_mass_mₑ": 4.5, "effective_density_of_valence_states_at_300_K_per_cm3": 2.4e+20, "valence_top_at": "L", "distance_to_the_next_valence_band_eV": 0.0}, "structure": {"cell": {"a": 6.599}, "sites": [["Mg", "4a", 0, 0, 0], ["Zr", "4c", 0.25, 0.25, 0.25], ["Rh", "4b", 0.5, 0.5, 0.5], ["In", "4d", 0.75, 0.75, 0.75]], "relaxed_in": "r²SCAN", "starting_structure": "a calculated one from the Open Quantum Materials Database"}, "ground_state": {"method": "r²SCAN", "program": "dft", "energy_above_hull_meV_per_atom": 66, "magnetic_order": "none"}, "notes_on_the_results": {"notes": ["Two bands meet at the valence top, to within 5 meV."]}, "run_times": {"this_property": ["r²SCAN single point with band energies, 6 runs (4 atoms, 7×7×7 k-mesh): from 5 s (bands at 35 k-points) to 14 s (bands at 320 k-points) on 4 vCPUs (Intel Xeon), summing to 64 s.", "BoltzTraP2, band interpolation and Boltzmann transport (4 atoms, 4 bands, 574 irreducible k-points): 27 s on 4 vCPUs (Intel Xeon).", "Together these used 6.1 vCPU-minutes."]}}